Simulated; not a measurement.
{"formula": "La3NS3", "space_group": "Pnma", "property": "Raman spectrum", "method": {"name": "harmonic modes at Γ, from force constants, Born charges and Raman tensors by perturbation theory in r²SCAN, with Placzek's formula for a powder's areas at 532 nm and 300 K, off resonance", "program": "The DFT code, with our own scripts for the modes, their symmetries and their areas", "known_error": "In our tests on 40 insulators, half of 110 measured Raman lines were met within 1.4%, and nine in ten within 7%; the line of largest area was the one that is measured strongest in 8 of 10 crystals (whose spectra we took from memory), and no efficiency was set against a measured one."}, "notes": ["Strongest means of largest area. Widths aren't calculated, and a narrow line may stand taller.", "Only a few kinds of bond are examined in naming a mode's motion, so it may also stretch others.", "The remaining notes are on the crystal's structure and ground state.", "The gap in r²SCAN is typically 20 to 30% too narrow, by our tests."], "caution": "Some of these results are doubtful; see the notes after them.", "structure": {"cell": {"a": 12.317, "b": 4.165, "c": 13.268}, "sites": [["La", "4c", 0.0364, 0.25, 0.1522], ["La", "4c", 0.0913, 0.25, 0.626], ["La", "4c", 0.226, 0.25, 0.8693], ["N", "4c", 0.0525, 0.25, 0.7978], ["S", "4c", 0.0751, 0.25, 0.3925], ["S", "4c", 0.2681, 0.25, 0.203], ["S", "4c", 0.3579, 0.25, 0.5003]], "relaxed_in": "r²SCAN", "starting_structure": "a calculated one from the Materials Project"}, "values": {"lines_allowed_by_symmetry": 42, "strongest_line_cm-1": 179, "strongest_line_percent_of_area": 16, "strongest_line_efficiency_1e-9_per_cm_per_sr": 390, "total_efficiency_1e-9_per_cm_per_sr": 2500, "lines": [{"frequency_cm-1": 43, "symmetry": "Ag", "area_percent_of_strongest": null, "kinetic_energy_and_motion": "La 83%"}, {"frequency_cm-1": 50, "symmetry": "B1g", "area_percent_of_strongest": "<1", "kinetic_energy_and_motion": "La 87%"}, {"frequency_cm-1": 52, "symmetry": "B3g", "area_percent_of_strongest": 41, "kinetic_energy_and_motion": "La 85%"}, {"frequency_cm-1": 59, "symmetry": "B2g", "area_percent_of_strongest": 3, "kinetic_energy_and_motion": "La 89%"}, {"frequency_cm-1": 71, "symmetry": "Ag", "area_percent_of_strongest": 11, "kinetic_energy_and_motion": "La 96%"}, {"frequency_cm-1": 77, "symmetry": "Ag", "area_percent_of_strongest": 4, "kinetic_energy_and_motion": "La 85%"}, {"frequency_cm-1": 81, "symmetry": "B2g", "area_percent_of_strongest": 3, "kinetic_energy_and_motion": "La 85%"}, {"frequency_cm-1": 86, "symmetry": "B3g", "area_percent_of_strongest": 3, "kinetic_energy_and_motion": "La 91%"}, {"frequency_cm-1": 89, "symmetry": "B1g", "area_percent_of_strongest": 14, "kinetic_energy_and_motion": "La 93%"}, {"frequency_cm-1": 93, "symmetry": "B2g", "area_percent_of_strongest": "<1", "kinetic_energy_and_motion": "La 94%"}, {"frequency_cm-1": 99, "symmetry": "B3g", "area_percent_of_strongest": "<1", "kinetic_energy_and_motion": "La 96%"}, {"frequency_cm-1": 102, "symmetry": "B1g", "area_percent_of_strongest": 10, "kinetic_energy_and_motion": "La 97%"}, {"frequency_cm-1": 124, "symmetry": "B2g", "area_percent_of_strongest": "<1", "kinetic_energy_and_motion": "La 94%"}, {"frequency_cm-1": 125, "symmetry": "B2g", "area_percent_of_strongest": 3, "kinetic_energy_and_motion": "La 85%"}, {"frequency_cm-1": 129, "symmetry": "Ag", "area_percent_of_strongest": 22, "kinetic_energy_and_motion": "La 83%, S 16%"}, {"frequency_cm-1": 140, "symmetry": "Ag", "area_percent_of_strongest": 9, "kinetic_energy_and_motion": "La 88%"}, {"frequency_cm-1": 157, "symmetry": "Ag", "area_percent_of_strongest": 18, "kinetic_energy_and_motion": "S 69%, La 30%"}, {"frequency_cm-1": 165, "symmetry": "B2g", "area_percent_of_strongest": "<1", "kinetic_energy_and_motion": "S 68%, La 30%"}, {"frequency_cm-1": 175, "symmetry": "Ag", "area_percent_of_strongest": 83, "kinetic_energy_and_motion": "S 69%, La 30%"}, {"frequency_cm-1": 179, "symmetry": "Ag", "area_percent_of_strongest": 100, "kinetic_energy_and_motion": "La 50%, S 50%"}, {"frequency_cm-1": 180, "symmetry": "B2g", "area_percent_of_strongest": 3, "kinetic_energy_and_motion": "S 50%, La 49%"}, {"frequency_cm-1": 184, "symmetry": "B3g", "area_percent_of_strongest": 4, "kinetic_energy_and_motion": "S 83%, La 16%"}, {"frequency_cm-1": 186, "symmetry": "B2g", "area_percent_of_strongest": "<1", "kinetic_energy_and_motion": "S 73%, La 25%"}, {"frequency_cm-1": 191, "symmetry": "B1g", "area_percent_of_strongest": 1, "kinetic_energy_and_motion": "S 91%"}, {"frequency_cm-1": 196, "symmetry": "B3g", "area_percent_of_strongest": 1, "kinetic_energy_and_motion": "S 92%"}, {"frequency_cm-1": 200, "symmetry": "B1g", "area_percent_of_strongest": 1, "kinetic_energy_and_motion": "S 94%"}, {"frequency_cm-1": 201, "symmetry": "Ag", "area_percent_of_strongest": 12, "kinetic_energy_and_motion": "S 82%, La 18%"}, {"frequency_cm-1": 212, "symmetry": "B1g", "area_percent_of_strongest": 35, "kinetic_energy_and_motion": "S 92%"}, {"frequency_cm-1": 213, "symmetry": "Ag", "area_percent_of_strongest": 8, "kinetic_energy_and_motion": "S 80%, La 18%"}, {"frequency_cm-1": 214, "symmetry": "B2g", "area_percent_of_strongest": "<1", "kinetic_energy_and_motion": "S 91%"}, {"frequency_cm-1": 218, "symmetry": "B3g", "area_percent_of_strongest": "<1", "kinetic_energy_and_motion": "S 95%"}, {"frequency_cm-1": 227, "symmetry": "B2g", "area_percent_of_strongest": 1, "kinetic_energy_and_motion": "S 89%"}, {"frequency_cm-1": 234, "symmetry": "Ag", "area_percent_of_strongest": 58, "kinetic_energy_and_motion": "S 85%"}, {"frequency_cm-1": 240, "symmetry": "B2g", "area_percent_of_strongest": 2, "kinetic_energy_and_motion": "S 86%"}, {"frequency_cm-1": 261, "symmetry": "Ag", "area_percent_of_strongest": 24, "kinetic_energy_and_motion": "S 93%"}, {"frequency_cm-1": 283, "symmetry": "B2g", "area_percent_of_strongest": "<1", "kinetic_energy_and_motion": "S 86%"}, {"frequency_cm-1": 339, "symmetry": "B3g", "area_percent_of_strongest": 15, "kinetic_energy_and_motion": "N 94%; stretches La–N"}, {"frequency_cm-1": 341, "symmetry": "B1g", "area_percent_of_strongest": 56, "kinetic_energy_and_motion": "N 96%; stretches La–N"}, {"frequency_cm-1": 414, "symmetry": "Ag", "area_percent_of_strongest": 28, "kinetic_energy_and_motion": "N 90%; stretches La–N"}, {"frequency_cm-1": 454, "symmetry": "B2g", "area_percent_of_strongest": 18, "kinetic_energy_and_motion": "N 86%; stretches La–N"}, {"frequency_cm-1": 475, "symmetry": "Ag", "area_percent_of_strongest": 36, "kinetic_energy_and_motion": "N 90%; stretches La–N"}, {"frequency_cm-1": 504, "symmetry": "B2g", "area_percent_of_strongest": "<1", "kinetic_energy_and_motion": "N 92%; stretches La–N"}], "optical_modes_by_where_symmetry_allows_them": {"Raman": "14Ag + 7B1g + 14B2g + 7B3g", "infrared": "13B1u + 6B2u + 13B3u", "neither Raman nor infrared": "7Au"}, "mean_electronic_permittivity": 6.38}, "ground_state": {"method": "r²SCAN", "program": "dft", "energy_above_hull_meV_per_atom": 0, "magnetic_order": "none"}, "notes_on_the_results": {"notes": ["Its lines under 50 cm⁻¹ aren't counted among the strongest, in the shares or in the efficiencies. They lie close to the laser's own line, and their areas go nearly as the inverse square of an unsure frequency. As calculated, and in percent of the strongest line above 50 cm⁻¹, the area is 52 at 43 cm⁻¹.", "The line at 175 cm⁻¹ is 83% as strong as the strongest, so a small error could make them change places.", "In the vibration at 179 cm⁻¹, with the largest move of an atom taken as 0.1 Å, the first-order changes of length include +0.01 to +0.04 Å for La–N (2.33 to 2.44 Å long, and changing most at 2.33) and −0.06 to +0.11 Å for La–S (2.89 to 3.23 Å long, and changing most at 2.99).", "For the three strongest lines above 50 cm⁻¹, the sites with at least 15% of the kinetic energy are: La3 (25%), S3 (24%) and La2 (22%) in the Ag line at 179 cm⁻¹; S1 (60%) in the Ag line at 175 cm⁻¹; S3 (54%) and S2 (31%) in the Ag line at 234 cm⁻¹. An element's sites are numbered in the structure's order.", "With a least direct gap of only 1.71 eV in r²SCAN, the Raman strengths are rough, and in our test a gap of 1.2 eV gave ZnO the wrong strongest line. They grow fast as a gap narrows, so any error in the gap shows in them, and a laser of 2.33 eV that is near the real gap, or above it, gives other strengths, by resonance.", "A separate calculation of its harmonic spectrum, by frozen waves, found no imaginary mode at its own wavevectors."]}, "run_times": {"this_property": ["r²SCAN DFPT Γ-point phonons, permittivity and Born charges with their ground state (28 atoms, 24 k-points, further k-points of its own for the field's response): 4.9 min on 16 vCPUs (Intel Xeon).", "r²SCAN DFPT Raman tensors and χ⁽²⁾ with their ground state (28 atoms, 24 k-points, 63-point k-mesh for the density and further k-points of its own for the field's response): 5.5 min on 16 vCPUs (AMD EPYC).", "Together these used 2.8 vCPU-hours."]}}